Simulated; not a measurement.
{"formula": "Sc4HfAl3", "space_group": "P4/mmm", "property": "optical response and colour of a metal", "method": {"name": "r²SCAN", "program": "dft", "known_error": "In our tests on 21 metals, its reflectance near 633 nm missed the measured one by 4 percentage points in the median, but by 19 to 28 in copper, TiN and AuAl₂, and in an earlier test by 38 in VN."}, "notes": ["The spectrum is that of independent particles, without local fields or spin–orbit coupling. The free electrons' damping isn't calculated, but taken as 0.1 eV. The transitions between bands are smeared by 0.1 eV, and their lifetimes, which would smooth peaks and dips, are left out.", "A reflectance is a flat surface's at normal incidence, and the colour is that of its mirror reflection in daylight. They and ε are means over polarisations. The film is free-standing and has that mean ε, and the sunlight is AM1.5G. The sphere is far smaller than the wavelength, and a value for a range is a mean over photon energy.", "The lowest plasmon is taken as the first energy at which ε₁ rises through zero with an ε₂ under 2, or under 5 if that zero is sharp. The strongest peak of energy loss can lie far higher. Over 8 eV ε₁ often grazes zero, so the plasmon can be many eV wide, and another zero could have counted. Its energy hasn't been tested against measurement."], "values": {"unscreened_plasma_energy_of_free_electrons_eV": 3.18, "least_unscreened_plasma_energy_over_polarisations_eV": 1.71, "polarisation_of_plasmon_and_onset": "across c", "lowest_plasmon_eV": 14.6, "interband_onset_eV": null, "reflectance_percent": {"450 nm": 52, "550 nm": 53, "633 nm": 59, "650 nm": 59}, "permittivity_at_633_nm": {"ε1": -3.2, "ε2": 24}, "interband_ε2": {"0.5 eV": 50, "0.75 eV": 28, "1 eV": 29, "1.25 eV": 29, "1.5 eV": 32, "2 eV": 23, "3 eV": 15, "5 eV": 6.5}, "plasmonic_quality_−ε1/ε2_at_633_nm": 0.13, "colour_CIELAB": {"L*": 79, "a*": 4, "b*": 2, "C*": 4}, "sunlight_absorbed_by_an_opaque_piece_percent": 43, "daylight_through_a_10_nm_film_percent": 24, "width_of_hyperbolic_range_eV": 0.0, "absorption_of_a_small_sphere_in_water_um2_per_um3": {"400 to 700 nm": 15, "700 to 1350 nm": 4.5}, "mean_interband_ε2_from_800_to_2500_nm": 32}, "structure": {"cell": {"a": 3.298, "c": 14.897}, "sites": [["Sc", "2g", 0, 0, 0.1411], ["Sc", "2g", 0, 0, 0.3804], ["Hf", "1c", 0.5, 0.5, 0], ["Al", "1d", 0.5, 0.5, 0.5], ["Al", "2h", 0.5, 0.5, 0.261]], "relaxed_in": "r²SCAN", "starting_structure": "a calculated one from the Alexandria database"}, "ground_state": {"method": "r²SCAN", "program": "dft", "energy_above_hull_meV_per_atom": 58, "magnetic_order": "none"}, "notes_on_the_results": {"notes": ["The free electrons' plasma energy is 3.18 eV (3.7 across c and 1.7 along c). The plasmon is given for light polarised across c, where the crystal conducts best. That polarisation's ε₁ first rises through zero at 0.81 eV, but with an ε₂ of 25 that is too damped to count as a plasmon. The lowest zero that is sharp, or has little loss, is the plasmon at 14.60 eV.", "Up to 8 eV, the mean ε₂ of the transitions between bands has a local peak of 8.0 at 6.2 eV. For light polarised across c, the ε₂ of the transitions between bands is already over 1 at 0.3 eV, the lowest energy that is looked at, so no onset is given. A clear window, in which it stays under 1 just above the plasmon, is looked for only where the plasmon lies under 5 eV.", "At 633 nm, depending on the polarisation, it reflects 60% across c and 57% along c, a contrast of 3 points.", "The absorption of a small sphere of it in water has no strong, clear peak between 0.5 and 5 eV, but rises to 77 μm² per μm³ by 5 eV. The sphere's plasmon needs ε₁ near −3.5 and a small ε₂.", "From 0.3 eV, the lowest energy that is looked at, to 0.81 eV, ε₁ is negative for one polarisation and positive for another, and that is the widest of several such stretches. But to count as hyperbolic it has to be larger in size than ε₂ in both, and no such range is 0.05 eV wide. Within that stretch it comes nearest at 0.36 eV, where ε is −55 + 69i across c and 40 + 66i along c."]}, "run_times": {"this_property": ["r²SCAN single point with independent-particle optics (8 atoms, 507 k-points, 113 bands, k·p interpolation between the k-points): 73 s on 4 vCPUs (AMD EPYC)."]}}